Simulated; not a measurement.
{"property": "binding of a point defect to a dislocation", "host": "CdTe", "host_structure": "zinc-blende", "dislocation": "Frank partial of interstitial type", "burgers_vector": "1/3⟨111⟩, 3.79 Å long", "line": "⟨110⟩", "fault_plane": "{111}", "core": "Cd core", "form": "a bonding that the learned potential proposed", "defect": "Na in place of Cd", "series": ["Substitutes for Cd, and its vacancy, at the Frank partial of interstitial type (Cd core) in CdTe, by defect", "Na in place of Cd at the dislocations of CdTe, by dislocation"], "definition": "The defect's energy in the perfect crystal less that at its best place found at the core, each over the same cell without it, so that a positive value means attraction. The defect is defined by the atoms added and removed, and may take any shape. The main value has the Fermi level 65% of the way up each method's own gap, which is about as near to the middle as the clean cores stay neutral in HSE06, and on each side the charge that HSE06 makes stable there, among those found. The cores' own bands keep their filling.", "cell": "A periodic cell of 624 atoms, 18.5 Å long along the line, has two straight dislocations of opposite sign, joined by a ribbon of extrinsic stacking fault. Each lies 24 Å from the nearest other, and the cell was strained to cancel its mean stress, except along the line. The two cores are chemically unlike, and can carry opposite charges, which shifts each one's electrostatic potential. One dislocation takes the defect.", "method": "Plane-wave PAW DFT in our DFT code, at 0 K, with no vibrations or spin–orbit coupling. Every run has a cutoff of 330 eV (the middle of its fade, and below the program's default for many elements), with our DFT code's larger frozen core for Cd and Te, and Gaussian smearing of 0.01 eV. r²SCAN relaxed the structures, at its own lattice. The values in HSE06 and a dielectric-dependent r²SCAN hybrid (13.3% exact exchange, which is 1/ε∞ in r²SCAN) are single points on those. Each supercell's energy follows our DFT code's search for lower electronic states, magnetic ones included. The reference is a perfect supercell of 576 atoms with the same length along the line. Forces are under 0.02 eV/Å, at the k-point (¼, ¼, ¼). Charged cells have Kumagai and Oba's correction, with r²SCAN's static permittivity (a mean of 10.7), and the two cells are aligned by the potential at the atoms farthest from the cores. A charge counts only where our own test finds its carriers bound to the defect, and not spread through the cell or along a core. A carrier that only a hybrid's own relaxation would trap is missed.", "search": "At the core the learned potential PET-MAD made 64 relaxations, from unlike sites and from random leaps. At each charge of the main search another learned potential relaxed 44 starts. DFT relaxed 26 structures: the lowest of those and some sites picked for their strain or bonding, and at other charges its own lowest and some with a bond opened. The perfect crystal was searched likewise, with 4 in DFT.", "known_errors": "This kind of calculation missed its small check against measurements. In Si, r²SCAN binds neutral O 44% and neutral B 90% more strongly than measured, and neutral Au 53% more weakly, though measurements average over sites. A weaker check of sites, mostly against images of nitride alloys, passed with 9 of 10: in eight cases in GaN, AlN and diamond (four from one experiment) r²SCAN puts the solute on the observed side of the core, as its size alone would, and in GaN it picks the dislocation that gathers more Al, but not the one that gathers more Mg. Binding energies in other hosts, and the charge levels, are unchecked. In 15 repeats, a cell with 1.8 times the atoms changed r²SCAN's binding by 0.025 eV (3%) on average, and by up to 0.08 eV (20%) for a charged dopant in GaAs. In 5, a longer line changed it by 0.016 eV (1%) on average. In 29 random cases, two searches from different seeds, one twice as wide and neither with exchanges of atoms, gave main values within 0.05 eV in 25. For a vacancy and an interstitial in SiC they differed by 0.6 and 0.7 eV (19 and 66%). In 6 cases the energy at some charge differed by over 0.1 eV, so the other charges and the levels are less sure. On 67 bindings in 14 semiconductors, r²SCAN in VASP differed by 0.024 eV (2%) on average, and at most by 0.18 eV (43%), for Cu in InP. That leaves out five in which VASP ended in another spin state, and those in which it gave no value. In 58 tests of r²SCAN, PBEsol and RPBE on small cells, these settings gave forces within 0.5% of those at 600 eV with the default cores.", "doubts": ["A charged defect's binding here includes the electrostatic potential of a charged line, which depends on the distance to the other core, and in a real crystal on its screening.", "Some of these results are doubtful; see the notes after them."], "charge": {"at_the_core": 1, "in_the_perfect_crystal": -1}, "binding_energy_eV": {"r²SCAN": 1.19, "HSE06": 1.28, "dielectric-dependent r²SCAN hybrid": 1.04}, "agreement": "All find attraction. They span 0.24 eV, or 21% of their mean size.", "by_charge": {"+3": {"r²SCAN at the core": "4 Te + 2 Cd at 3.06–3.69 Å, 0.0 μB, but not stable while the clean core is neutral, so the core itself may hold these carriers", "r²SCAN in the perfect crystal": "not calculated"}, "+1": {"r²SCAN at the core": "4 Te + 1 Cd at 3.05–3.74 Å, 0.0 μB", "r²SCAN in the perfect crystal": "leaves holes in a band"}, "0": {"r²SCAN at the core": "5 Te at 3.07–3.83 Å, 1.0 μB", "r²SCAN in the perfect crystal": "leaves holes in a band"}, "−1": {"r²SCAN at the core": "4 Te + 1 Cd at 3.08–3.37 Å, 0.0 μB", "r²SCAN in the perfect crystal": "4 Te at 2.95 Å, 0.0 μB", "binding_eV": {"r²SCAN": 0.77, "HSE06": 0.81}}}, "charge_levels": {"about": "Transitions between the charges that count, in eV above the perfect crystal's valence edge, so with no shallow, hydrogen-like ones. HSE06 has only the charges that r²SCAN makes stable in or near its gap, at the core or in the crystal. The core's are given only within the window in which the clean core stays neutral, as judged by the clean array's bands and by opening or forming a bond to trap two carriers, with like trials of one.", "r²SCAN": {"crystal's_gap": 1.17, "in_the_perfect_crystal": "none found", "window": [0.67, 1.15], "at_the_core": {"+1/−1": 0.97}, "binding_eV_with_the_Fermi_level_at_the_window's_ends": [1.37, 0.77]}, "HSE06": {"crystal's_gap": 1.52, "in_the_perfect_crystal": "none found", "window": [0.93, 1.49], "at_the_core": {"+1/−1": 1.22}, "binding_eV_with_the_Fermi_level_at_the_window's_ends": [1.39, 0.81]}}, "by_place": {"about": "r²SCAN's binding at each unlike place that it relaxed, with the charge −1 there and in the perfect crystal. It leaves out 1 where the defect didn't hold that charge or the other dislocation changed, which may be lower.", "columns": ["x from the core's middle (Å)", "y", "the clean site's volume (% over the crystal's)", "nearest atoms", "binding (eV)"], "rows": [[-3.0, -0.3, 1.8, "4 Te + 1 Cd at 3.08–3.37 Å", 0.77], [-1.4, -4.1, 5.4, "4 Te at 3.09–3.16 Å", 0.52], [0.9, 0.1, -5.1, "5 Te at 3.11–3.77 Å", 0.35], [-11.4, -11.6, 0.2, "4 Te at 2.95–2.96 Å", 0.02, "between the dislocations"], [3.5, -2.8, -6.7, "4 Te at 2.95–3.05 Å", -0.3]]}, "structures_in_r²SCAN": {"about": "Of the main states. Atoms are given in Å from the guest, with z along the line, and at the core y normal to {111}. The crystal's nearest neighbours are 2.84 Å apart. A Löwdin charge depends on its basis, and suits only a comparison of the two places.", "clean_core": {"period_ang": 4.64, "in_9.27_ang_of_line": {"rings_of_3_4_5_or_7_atoms": {"5": 2, "7": 4}, "atoms_without_their_four_usual_neighbours": {"Cd bonded to 1 Cd and 2 Te": 4}}, "shortest_and_longest_bonds_ang": {"Cd–Te": [2.79, 2.97], "Cd–Cd": [2.66, 2.66]}, "least_and_greatest_bond_angle_deg": [76, 154]}, "at_the_core": {"ang_from_the_core's_middle": 0.9, "side": "the extra half-plane's (compressed)", "clean_site's_Voronoi_volume_percent_over_the_crystal's": -5.1, "clean_site's_neighbours": {"Cd": 1, "Te": 2}, "electron's_potential_energy_at_the_clean_site_over_the_far_atoms'_eV": 0.15, "nearest_atoms": "4 Te + 1 Cd at 3.05–3.74 Å", "ang_off_its_site": 0.91, "host_atoms_that_moved_over_0.3_bonds": 3, "Lowdin_charge_e": 0.66, "moment_added_to_the_cell_muB": 0.0, "charge_correction_eV": 0.06, "atoms": ["Na 0.00 0.00 0.00", "Te 1.34 -2.73 0.21", "Te 2.63 0.65 -2.04", "Te -2.43 -1.44 -1.98", "Te 2.61 0.63 2.54", "Cd 0.13 1.33 -3.49", "Te -2.43 -1.44 2.67", "Cd -3.94 -0.46 0.26", "Cd 2.86 -2.15 -2.06", "Te -0.20 3.73 -2.05", "Cd 3.97 1.61 0.24", "Cd 0.26 1.29 4.11", "Cd 2.85 -2.18 2.48", "Te -0.19 3.65 2.62", "Cd -1.77 4.21 0.29", "Te -4.07 2.54 0.28", "Cd -0.43 -0.76 -5.01"]}, "in_the_perfect_crystal": {"nearest_atoms": "4 Te at 2.95 Å", "ang_off_its_site": 0.02, "host_atoms_that_moved_over_0.3_bonds": 0, "Lowdin_charge_e": 0.6, "moment_added_to_the_cell_muB": 0.0, "charge_correction_eV": 0.06, "atoms": ["Na 0.00 0.00 0.00", "Te -2.78 -0.99 0.00", "Te 1.41 -0.99 -2.40", "Te 0.01 2.95 0.00", "Te 1.41 -0.99 2.40", "Cd 0.05 -0.03 4.64", "Cd 0.05 -0.03 -4.64", "Cd -4.04 -0.03 2.30", "Cd -4.04 -0.03 -2.30", "Cd -1.31 3.82 2.30", "Cd -1.31 3.82 -2.30", "Cd -2.71 -3.78 0.00", "Cd 2.66 3.81 0.00", "Cd 1.38 -3.78 -2.35", "Cd 4.02 -0.03 -2.35", "Cd 4.02 -0.03 2.36", "Cd 1.38 -3.78 2.36"]}}, "notes_on_the_results": {"doubts": ["Atoms over two bonds from the defect moved by up to 1.1 Å, so the core has shifted or been rebuilt, and the value holds for one defect in each 19 Å of line."]}, "run_times": ["r²SCAN relaxation of the host alone in the dipole's cell, with a search for lower electronic states, in our DFT code (624 atoms): 90 s on one H100.", "a search of a defect's sites and shapes, with the learned potential PET-MAD, 2 runs (576 to 624 atoms): 178 to 179 s each on 16 vCPUs (AMD EPYC, Intel Xeon).", "r²SCAN relaxation of the defect in the dipole's cell, with a search for lower electronic states, in our DFT code, 26 runs (624 atoms): 88 to 507 s each on one H100.", "relaxations with a learned potential, and not DFT, 7 runs (576 to 624 atoms): 3 to 23 s each on one shared H100.", "r²SCAN relaxation of the host after the guest has left, in the dipole's cell, with a search for lower electronic states, in our DFT code, 8 runs (624 atoms): 95 to 195 s each on one H100.", "HSE06 single point of the defect in the dipole's cell, with a search for lower electronic states, in our DFT code, 3 runs (624 atoms): 199 to 217 s each on one H100.", "HSE06 single point of the host alone in the dipole's cell, with a search for lower electronic states, in our DFT code (624 atoms): 216 s on one H100.", "r²SCAN relaxation of carriers that the clean core traps, in the dipole's cell, with a search for lower electronic states, in our DFT code, 7 runs (624 atoms): 167 to 563 s each on one H100.", "HSE06 single point of carriers that the clean core traps, in the dipole's cell, with a search for lower electronic states, in our DFT code, 2 runs (624 atoms): 215 to 216 s each on one H100.", "dielectric-dependent r²SCAN hybrid single point of the defect in the dipole's cell, with a search for lower electronic states, in our DFT code (624 atoms): 323 s on one H100.", "dielectric-dependent r²SCAN hybrid single point of the host alone in the dipole's cell, with a search for lower electronic states, in our DFT code (624 atoms): 301 s on one H100.", "r²SCAN relaxation of the host alone in the perfect supercell, with a search for lower electronic states, in our DFT code (576 atoms): 61 s on one H100.", "r²SCAN relaxation of the defect in the perfect supercell, with a search for lower electronic states, in our DFT code, 4 runs (576 atoms): 68 to 145 s each on one H100.", "HSE06 single point of the defect in the perfect supercell, with a search for lower electronic states, in our DFT code (576 atoms): 180 s on one H100.", "HSE06 single point of the host alone in the perfect supercell, with a search for lower electronic states, in our DFT code (576 atoms): 135 s on one H200.", "dielectric-dependent r²SCAN hybrid single point of the defect in the perfect supercell, with a search for lower electronic states, in our DFT code (576 atoms): 248 s on one H100.", "dielectric-dependent r²SCAN hybrid single point of the host alone in the perfect supercell, with a search for lower electronic states, in our DFT code (576 atoms): 201 s on one H200."]}